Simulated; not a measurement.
{"formula": "Hg2GeSiAs4", "space_group": "I-4", "property": "point defect", "of": {"defect": "Ge vacancy"}, "method": {"name": "HSE06 supercell at one k-point, with the atoms held where r²SCAN+rVV10 left them after a search in PBEsol, and corrected for its size", "program": "VASP 6.6.1, with our DFT code for the band gap and the permittivities, our DFT code for the step to the valence-band top, and pydefect 0.10.1 for the correction", "known_error": "This sort of defect wasn't checked systematically, but donors' levels deeper than 0.1 eV were 0.3 eV from measured ones on average, and anion vacancies' 0.5 eV; those tests had no host whose gap r²SCAN closes. Any check of this hybrid's levels against measurement, here or in the notes, used r²SCAN's step from the supercell's highest filled level to the valence-band top. None was repeated with the hybrid's own step, which is used here. That step is calculated in our DFT code, and is taken to be the same in VASP."}, "caution": "Some of these results are doubtful; see the notes after them.", "structure": {"cell": {"a": 5.916, "c": 11.156}, "sites": [["Hg", "2a", 0, 0, 0], ["Hg", "2c", 0, 0.5, 0.25], ["Ge", "2b", 0, 0, 0.5], ["Si", "2d", 0, 0.5, 0.75], ["As", "8g", 0.2171, 0.2558, 0.6277]], "relaxed_in": "r²SCAN+rVV10", "starting_structure": "a calculated one from the Open Quantum Materials Database"}, "values": {"host_band_gap_eV": 0.09, "stable_charges": [2, 0], "further_charges_may_be_stable": true, "transition_levels": [{"charges": "+2/0", "above_valence_band_eV": 0.06, "below_conduction_band_eV": 0.03}]}, "ground_state": {"method": "r²SCAN+rVV10", "program": "our DFT code", "energy_above_hull_meV_per_atom": 47, "magnetic_order": "none"}, "notes_on_the_results": {"notes": ["Charges from +2 to −4 were calculated, in a supercell of 48 atoms whose images lie 10.9 Å apart. There, at one mean-value k-point, away from Γ, VASP relaxed 33 defect structures with PBEsol, and then, with r²SCAN+rVV10, the best at each charge that the defect held. A relaxation stops, often at its first step in the second functional, once it is predicted to gain under 4 meV more in the first or 8 meV in the second, and that gain is counted. One that runs out of steps may have up to 50 meV left. The size correction (after Kumagai and Oba) uses a static permittivity of 24, from our DFT code's perturbation theory with r²SCAN. That functional gives this crystal next to no gap, so the permittivity is a rough one, from a coarse k-mesh that avoids the points of high symmetry.", "VASP then ran HSE06 on four of the defect's structures and on the perfect cell, with the atoms held. Those are the states that were stable in r²SCAN or might become so, and the hybrid hasn't tested any other charge. The valence-band top is the perfect cell's highest level, moved by HSE06's own step from its k-point to the true top, and the gap of 0.1 eV is HSE06's by our DFT code. Spin–orbit coupling is left out, and may narrow that gap by up to a few tenths of an eV. The step from the perfect cell's highest filled level to the valence-band top is 0.51 eV, by two HSE06 runs in our DFT code on r²SCAN+rVV10's structures: the perfect supercell at its one k-point, and the crystal's own cell on a k-mesh. Having only one k-point shifts that level, usually downwards through the exact exchange, and counting the step from it cancels that error.", "A hybrid can put a charge's structures and spins in another order than r²SCAN+rVV10 does, and tends to favour bonds between anions. So any other one that r²SCAN+rVV10 had relaxed was to be repeated too, if by r²SCAN+rVV10's differences of energy it would come within 0.2 eV of being stable in HSE06, within 0.5 eV at a charge that HSE06 hadn't yet run, or within 0.8 eV where it has more such bonds than r²SCAN+rVV10's choice. None came so near.", "As the Fermi level rises through the gap, the defect's charge goes from +2 to 0. (+2/0) lies 0.06 eV above the valence-band top and 0.03 eV below the conduction-band bottom. It takes more than one electron at once, but there the charge +1 lies 0.02 eV higher by a hydrogen-like estimate, so near that a negative U isn't shown. No negative state was found to be stable in the gap.", "Counting from the valence-band top, the study from r²SCAN+rVV10's energies, in the same gap, has no level in the gap.", "At a charge of 0, one As atom nearby moves 2.3 Å, into the empty site, and then has 3 As at 2.47 to 2.51 Å. At a charge of +2, one As atom nearby moves 2.2 Å, into the empty site, and then has 3 As at 2.48 Å.", "At a charge of −2 or above, the vacancy's holes can bond the anions around it in many ways. So further starting structures brought those anions together, or moved one towards the empty site. The most promising new structures, if any, were also relaxed in r²SCAN+rVV10, and count where it finds them clearly lower. A still lower one isn't ruled out. That near the valence-band top, and at so high a charge, (+2/0) may not lie in the gap at all, given the error of the correction for the cell's size.", "At a charge of 0 and +2 it has in effect become As on Ge's site beside a vacancy of As. No barrier to that change was calculated, so a plain vacancy may persist, with other levels. Only the nearest neighbours are listed, so longer bonds may be left out.", "The remaining notes are on the crystal's structure and ground state.", "The ground state's bands, in r²SCAN+rVV10, touch or overlap only slightly, and that functional can close a real gap."]}, "run_times": {"this_property": ["Our DFT code, r²SCAN single point, 2 runs (8 atoms): 8 s (4×4×4 k-mesh) and 14 s (200 k-points) on 4 vCPUs (AMD EPYC).", "Our DFT code, r²SCAN single point with band energies, 5 runs (8 atoms): from 7 s (5×5×5 k-mesh, bands at 4 k-points) to 30 s (128 k-points, bands at 98 k-points) on 4 vCPUs (AMD EPYC), summing to 80 s.", "Our DFT code, r²SCAN single point with band energies (8 atoms, 128 k-points, bands at 545 k-points): 30 s on 16 vCPUs (AMD EPYC).", "Our DFT code, HSE06 single point with band energies, 4 runs (8 atoms, 75 k-points, bands at 3 k-points): 66 s to 1.8 min each on 16 vCPUs (AMD EPYC), summing to 5.3 min.", "Our DFT code, r²SCAN DFPT permittivity and Born charges with their ground state (8 atoms, 4×4×4 k-mesh): 3.0 min on 16 vCPUs (AMD EPYC).", "Our DFT code, r²SCAN DFPT Γ-point phonons with their ground state (8 atoms, 4×4×4 k-mesh): 11 min on 16 vCPUs (AMD EPYC).", "pydefect, finite-size charge corrections, 35 runs: 2 to 3 s each on 4 vCPUs, summing to 74 s.", "Our DFT code, HSE06 single point of the perfect supercell for the step to the valence-band top (48 atoms, 1 k-point): 12 s on 16 vCPUs (Intel Xeon).", "Our DFT code, HSE06 single point with band edges for the step to the valence-band top (8 atoms, 125 k-points): 12 s on 16 vCPUs (Intel Xeon).", "Its runs, timed or not, include those on the perfect crystal, and the semilocal search for the defect's structures."]}}